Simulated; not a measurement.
{"formula": "Ba8Bi10O27", "space_group": "R-3", "property": "band gap", "method": {"name": "HSE06, without phonons or spin–orbit coupling, but for the values that name the coupling", "program": "dft", "known_error": "In our tests HSE06 closed several narrow gaps, of up to 0.3 eV, and an optical one of 0.75 eV. A zero can also be false where the real crystal has a lower symmetry."}, "notes": ["The calculation keeps the crystal's symmetry, so it could miss a gap that needs orbitals or charges to order, or atoms to pair."], "caution": "The crystal's structure or ground state is in some doubt; see the notes after the results.", "values": {"band_gap_eV": 0.0, "band_gap_with_spin_orbit_eV": 0.0}, "structure": {"cell": {"a": 10.747, "c": 22.489}, "sites": [["Ba", "6c", 0, 0, 0.1622], ["Ba", "18f", 0.0036, 0.341, 0.6074], ["Bi", "3a", 0, 0, 0], ["Bi", "3b", 0, 0, 0.5], ["Bi", "6c", 0, 0, 0.3418], ["Bi", "18f", 0.0006, 0.3311, 0.4443], ["O", "9d", 0.5, 0, 0.5], ["O", "18f", 0.0444, 0.8784, 0.5863], ["O", "18f", 0.0126, 0.8136, 0.2928], ["O", "18f", -0.0266, 0.4957, 0.1577], ["O", "18f", 0.0178, 0.1701, 0.0565]], "relaxed_in": "r²SCAN", "starting_structure": "a calculated one from the Materials Project"}, "ground_state": {"method": "r²SCAN", "program": "dft", "energy_above_hull_meV_per_atom": 78, "band_gap_eV": 0.0, "band_gap_with_spin_orbit_eV": 0.0, "magnetic_order": "none"}, "notes_on_the_results": {"notes": ["The valence and conduction bands overlap, by at least 0.27 eV.", "When HSE06 is made self-consistent with spin–orbit coupling, any gap is still under 0.05 eV.", "The remaining notes are on the crystal's structure and ground state.", "The crystal's relaxation moved far from the starting structure.", "The ground state's bands, in r²SCAN, touch or overlap only slightly, and that functional can close a real gap."]}, "run_times": {"this_property": ["HSE06 single point with band energies (45 atoms, 3×3×3 k-mesh, bands at 5 k-points): 85 s on 32 vCPUs (AMD EPYC).", "HSE06+SOC single point with band energies (45 atoms, 3×3×3 k-mesh, bands at 1 k-point): 25 min on 8 vCPUs (Intel Xeon).", "Together these used 4.1 vCPU-hours."]}}